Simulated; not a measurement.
{"formula": "FeN2F2", "space_group": "C2/m", "property": "dielectric response", "method": {"name": "r²SCAN+rVV10 finite displacements for the vibrations and the Born charges, by forces and Berry phases, and HSE06 perturbation theory for the electronic permittivity, at 0 K, in its magnetic order and averaged over that order's domains", "program": "dft", "known_error": "In our tests of this method on magnetic insulators in which HSE06 gave a value, most of them with a U, the electronic permittivity was typically 5% from the measured one (12 crystals, whose mean errors reached 10%), and the static one typically 7% (15, many measured at room temperature, whose mean errors reached 21%), but no tested crystal was made of layers or chains."}, "notes": ["Perturbation theory here doesn't take r²SCAN with spin, so the electronic permittivity is HSE06's, on the same structure.", "The indices and the reflectance, at normal incidence, hold well below the gap and above the vibrations, and the polarisability is by Clausius and Mossotti's relation. A single permittivity is a mean over directions, and the single index and the reflectance follow from the mean electronic permittivity. The principal indices are listed lowest first, and the birefringence is their spread.", "Tensors have x along a and y in the plane of a and b, and a Born tensor is that of the atom at its site's listed position, with a row for each direction of the field.", "The listed frequencies are harmonic, at Γ and transverse, with each degenerate set given once. Stability away from Γ wasn't calculated.", "The remaining notes are on the crystal's structure and ground state.", "Without a U, the gap in r²SCAN+rVV10 of a compound with moments on an open d shell can be several times too narrow.", "r²SCAN+rVV10 can choose the wrong magnetic order, or give one to a crystal that really has none."], "caution": "Some of these results are doubtful; see the notes after them.", "values": {"static_permittivity": 3.75, "electronic_permittivity": 2.08, "ionic_permittivity": 1.67, "refractive_index": 1.44, "principal_refractive_indices": [1.425, 1.445, 1.455], "birefringence": 0.03, "reflectance_below_the_gap": 0.033, "electronic_polarisability_Å3_per_formula_unit": 4.46, "static_permittivity_tensor": [[4.44, 0, -0.08], [0, 4.24, 0], [-0.08, 0, 2.57]], "electronic_permittivity_tensor": [[2.07, 0, -0.04], [0, 2.09, 0], [-0.04, 0, 2.07]], "born_charges_e": [{"site": "Fe", "mean": 2.18, "tensor": [[2.55, 0, 0.05], [0, 2.66, 0], [0.04, 0, 1.32]]}, {"site": "N", "mean": 0.01, "tensor": [[0, 0, 0], [0, 0, 0], [0.01, 0, 0.02]]}, {"site": "F", "mean": -1.1, "tensor": [[-1.27, 0, -0.03], [0, -1.33, 0], [-0.03, 0, -0.68]]}], "infrared_active_frequencies_cm-1": [57, 59, 91, 290, 321, 340], "permittivity_that_each_adds": [0.01, 0.02, 0.0, 0.73, 0.71, 0.21], "other_optical_frequencies_cm-1": [96, 255, 278, 337, 376, 2378], "highest_polar_longitudinal_frequency_cm-1": 455}, "structure": {"cell": {"a": 5.752, "b": 3.249, "c": 7.926, "beta": 107.34}, "sites": [["Fe", "2a", 0, 0, 0], ["N", "4i", 0.4974, 0, 0.4314], ["F", "4i", 0.2894, 0, 0.8847]], "relaxed_in": "r²SCAN+rVV10", "starting_structure": "a calculated one from the Alexandria database"}, "ground_state": {"method": "r²SCAN+rVV10", "program": "dft", "energy_above_hull_meV_per_atom": 87, "magnetic_order": "antiferromagnetic"}, "notes_on_the_results": {"notes": ["Light that passes straight through the layers has indices of 1.440 and 1.445, which differ by 0.005.", "For a field straight across the layers the static permittivity is 2.57. Of the 1.67 that the ions add to the mean permittivity, 0.73 comes from the vibration at 290 cm⁻¹ (kinetic energy 61% F and 39% Fe), 0.71 from that at 321 cm⁻¹ (60% F and 39% Fe) and 0.21 from that at 340 cm⁻¹ (62% F and 38% Fe). The polar vibrations' mean frequency, weighted by what each adds and taken over inverse squares, is 308 cm⁻¹. That leaves out those under 290 cm⁻¹, which together add only 0.03.", "The lowest optical vibration's kinetic energy is 77% N and 15% Fe, and the highest one's 100% N.", "Where the gap without exact exchange is narrow or closed, as it is here, HSE06's electronic permittivity can be far off.", "Whether it has a gap depends on its magnetic state, since it is a metal in at least one other that was tried.", "The structure's symmetry forbids piezoelectricity.", "For comparison, the crystal was relaxed again and calculated wholly in PBEsol, with a U of 3.5 eV on Fe, without dispersion forces. Its volume there is 19.4% larger. Its gap on the k-mesh is then 3.21 eV. That gives a mean electronic permittivity of 1.99 and a static one of 3.44, with the lowest vibration at 16 cm⁻¹. That relaxation, and any run in PBEsol with phonons or Berry phases, count in this record's times, but not in its values.", "The remaining notes are on the crystal's structure and ground state.", "In its magnetic order, a distortion strains the crystal by up to 2.6% and shifts atoms by up to 0.07 Å, which is averaged out in the structure that is given."]}, "run_times": {"this_property": ["r²SCAN+rVV10 finite-difference Γ-point phonons with their ground state (10 atoms, 160 k-points, spin-polarised): 3.4 min on 16 vCPUs (Intel Xeon).", "r²SCAN+rVV10 single point with Berry-phase polarisation, 16 runs (10 atoms, 385 k-points, spin-polarised): 24 to 93 s each on 16 vCPUs (Intel Xeon), summing to 16 min.", "HSE06 single point (10 atoms, 72 k-points, spin-polarised): 33 s on 16 vCPUs (Intel Xeon).", "HSE06 DFPT permittivity and Born charges with their ground state (10 atoms, 72 k-points, further k-points of its own for the field's response, spin-polarised): 3.0 min on 32 vCPUs (Intel Xeon).", "PBEsol+U single point, 4 runs (10 atoms, spin-polarised): from 7 s (30 k-points, light settings) to 12 s (72 k-points) on 4 vCPUs (Intel Xeon), summing to 40 s.", "PBEsol+U search for the lowest filling of the orbitals, 2 runs (10 atoms, spin-polarised, light settings): 8 s (20 k-points) and 30 s (24 k-points) on 4 vCPUs (Intel Xeon).", "PBEsol+U relaxation, 3 runs (10 atoms, spin-polarised): from 6 s (60 k-points, 2 steps) to 33 s (72 k-points, 14 steps) on 16 vCPUs (Intel Xeon), summing to 61 s.", "PBEsol+U single point with band energies, 2 runs (10 atoms, 240 k-points, spin-polarised): 13 s (bands at 29 k-points) and 14 s (bands at 165 k-points) on 16 vCPUs (Intel Xeon).", "PBEsol+U DFPT Γ-point phonons, permittivity and Born charges with their ground state (10 atoms, 60 k-points, spin-polarised): 2.7 min on 16 vCPUs (Intel Xeon).", "Together these used 8.2 vCPU-hours."]}}